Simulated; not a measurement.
{"formula": "CsErZnTe3", "space_group": "Cmcm", "property": "an insulator's quasiparticle gap, as photoemission measures it", "method": {"name": "a repeat of G₀W₀, starting from the crystal as relaxed in r²SCAN+rVV10", "program": "Our DFT code for the ground state", "settings": {"start": "r²SCAN"}, "as_run": ["VASP couldn't repeat G₀W₀ from r²SCAN. VASP has no PAW file for GW of Er."], "the_first_calculation_in_general": "One step of many-body perturbation theory corrects a starting functional's band edges for screened exchange and correlation. Excitons, phonons and spin–orbit coupling, which usually lower absorption edges, are left out. Started from r²SCAN it averaged 0.1 eV above 24 simple solids' measured gaps, and started from HSE06 0.3, scattering by 0.2. From r²SCAN, shallow filled d levels left gaps too narrow, by 1.4 eV in CuCl and 0.5 in ZnO, probably partly because our basis is incomplete. Our DFT code calculates the quasiparticle levels. Our own scripts extrapolate them in plane waves and k-points, interpolate the corrections onto the crystal's denser bands, and for heavy atoms may estimate spin–orbit coupling from its effect in r²SCAN.", "caveats": ["Our PAW files hold the 4f electrons of Er in the core, as those of a trivalent ion, so its 4f moments and levels are left out unless a method treats that shell by name."]}, "values": {}, "structure": {"cell": {"a": 4.353, "b": 16.746, "c": 11.537}, "sites": [["Cs", "4c", 0, 0.2552, 0.25], ["Er", "4a", 0, 0, 0], ["Zn", "4c", 0, 0.5402, 0.25], ["Te", "4c", 0, 0.942, 0.25], ["Te", "8f", 0, 0.3779, 0.5555]], "relaxed_in": "r²SCAN+rVV10", "starting_structure": "a measured one from the Crystallography Open Database"}, "notes_on_the_results": {"notes": ["VASP couldn't repeat G₀W₀ from r²SCAN. VASP has no PAW file for GW of Er."]}}